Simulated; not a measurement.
{"formula": "BaSrNp2O6", "space_group": "Cmmm", "property": "relaxed structure and formation energy", "method": {"name": "r²SCAN", "program": "dft", "known_error": "On compounds of Pa to Cm in our tests, with or without rVV10, it missed over 50 measured formation enthalpies by 0.07 to 0.08 eV per atom and 147 volumes by 2.2% on average."}, "notes": ["A learned potential took the relaxation's first steps, and DFT finished it. No distortion of lower symmetry was looked for, except any that an order of spins or orbitals brings, so the crystal may be unstable against one.", "The values with spin–orbit coupling rest on a further run, with no atom moved and the spins started along c. All the others leave it out. With Pa to Cm we haven't tested the coupling's effect on the formation energy against measurement, and it can differ much between functionals and between programs.", "The hull is built from a list of measured and predicted phases of these elements, in the same method. Most of those were relaxed by a learned potential and then loosely by DFT, which in a few left the potential's cell as it was.", "In our tests the cohesive energies of Th to Cm missed by up to 1 eV per atom.", "A label such as O1 counts that element's sites, in the structure's order.", "The formation energy is relative to bcc Ba, fcc Sr (ferromagnetic in r²SCAN, unlike the real metal; the moments lower that metal by about 8 meV per Sr atom), α-Np and O₂ molecules.", "Our list of phases has no other structure of this formula, so none was compared.", "A partly filled 5f shell has several states in r²SCAN, and a calculation can end in one that is up to 0.1 eV per atom above the lowest, with another gap and another ranking of the magnetic orders.", "The moments on neptunium are the spins alone, without the orbital moment, which opposes the spin and is usually as large or larger. The real moments on neptunium, and their order, may be quite different, or they may vanish.", "Neptunium has no stable isotope, so this crystal is radioactive.", "Its gap is called direct or indirect in the zone of the magnetic cell, which is twice as large as the crystal's primitive cell and folds its bands. r²SCAN puts the filled 5f levels of neptunium too high and the empty ones too low, so the real gap may be much wider than r²SCAN's, as it was by 1.5 to 2 eV in our tests of three dioxides.", "With spin–orbit coupling a gap in r²SCAN is usually too narrow, so it needn't be nearer the real one than the gap without.", "r²SCAN can choose the wrong magnetic order, or give one to a crystal that really has none."], "caution": "Some of these results are doubtful; see the notes after them.", "values": {"formation_energy_eV_per_atom": -3.384, "energy_above_hull_meV_per_atom": 49, "cohesive_energy_eV_per_atom": 6.34, "band_gap_eV": 1.09, "gap_is_direct": false, "least_direct_gap_eV": 1.35, "density_g_per_cm3": 7.93, "volume_Å3_per_atom": 16.65, "magnetic_order": "antiferromagnetic", "kind_of_order_is_decided_in_this_method": false, "net_moment_μB_per_formula_unit": 0.0, "formation_energy_with_spin_orbit_eV_per_atom": -3.386, "band_gap_with_spin_orbit_eV": 0.89, "dimensions_of_bonding": 3, "is_polar": false, "nearest_neighbours_Å": {"Np–O": 2.22, "Sr–O": 2.72, "Ba–O": 2.75}, "neighbours": {"Ba": "12 O (4 at 2.75, 4 at 3.06 and 4 at 3.54 Å)", "Sr": "8 O (4 at 2.72 and 4 at 3.06 Å) [distorted SrO₈ cube; 4 more O at 3.51 Å]", "Np": "6 O (2 at 2.22, 2 at 2.23 and 2 at 2.25 Å) [NpO₆ octahedron]", "O1": "2 Np at 2.23 Å (180° apart), 2 Ba at 3.06 Å and 2 Sr at 3.06 Å", "O2": "2 Np at 2.25 Å (149° apart), 2 Sr at 2.72 Å and 2 Ba at 3.54 Å", "O3": "2 Np at 2.22 Å (151° apart) and 2 Ba at 2.75 Å"}, "shortest_distances_of_other_pairs_Å": {"Ba–Np": 3.78, "Sr–Np": 3.78}, "lowest_mixture_of_other_formulas": [{"formula": "BaNpO3", "space_group": "Pnma", "share_of_atoms": 0.5, "formation_energy_eV_per_atom": -3.433, "structure_is_by_analogy": true}, {"formula": "SrNpO3", "space_group": "Pnma", "share_of_atoms": 0.5, "formation_energy_eV_per_atom": -3.433, "structure_is_from": "OQMD"}], "energy_above_that_mixture_meV_per_atom": 49}, "structure": {"cell": {"a": 8.621, "b": 8.673, "c": 4.452}, "sites": [["Ba", "2a", 0, 0, 0], ["Sr", "2b", 0.5, 0, 0], ["Np", "4f", 0.25, 0.25, 0.5], ["O", "4e", 0.25, 0.25, 0], ["O", "4h", 0.3193, 0, 0.5], ["O", "4j", 0, 0.1865, 0.5]], "relaxed_in": "r²SCAN", "before_relaxation": {"source": "a calculated one, made by putting other elements into a structure from the Materials Project or the Crystallography Open Database and relaxing it with the learned potential PET-OMat", "space_group": "Cmmm", "cell": {"a": 8.622, "b": 8.685, "c": 4.442}, "sites": [["Ba", "2a", 0, 0, 0], ["Sr", "2b", 0.5, 0, 0], ["Np", "4f", 0.25, 0.25, 0.5], ["O", "4e", 0.25, 0.25, 0], ["O", "4h", 0.3145, 0, 0.5], ["O", "4j", 0, 0.192, 0.5]]}}, "notes_on_the_results": {"notes": ["Through its 12 O, Ba shares faces with 2 Ba, 2 Sr and 8 Np, edges with 2 Sr, and corners with 4 Ba and 4 Sr. Through its 8 O, Sr shares faces with 2 Ba, edges with 2 Ba, 2 Sr and 8 Np, and corners with 4 Ba and 4 Sr. Through its 6 O, Np shares faces with 4 Ba, edges with 4 Sr, and corners with 6 Np (Np–O–Np 149 to 180°).", "Its orders lie further apart than couplings of spins could put them, mostly by their fillings of the 5f orbitals, so the order is in doubt."]}, "run_times": {"relaxation_and_ground_state": ["r²SCAN single point, 11 runs: from 14 s (10 atoms, 64 k-points, light settings) to 1.7 min (10 atoms, 216 k-points, spin-polarised) on 4 vCPUs (Intel Xeon), summing to 9.8 min.", "r²SCAN single point, 2 runs (spin-polarised): 30 s (10 atoms, 384 k-points) and 42 s (20 atoms, 108 k-points) on 16 vCPUs (Intel Xeon).", "r²SCAN relaxation, 3 runs (spin-polarised): from 28 s (20 atoms, 45 k-points, 4 steps) to 66 s (20 atoms, 60 k-points, 5 steps) on 16 vCPUs (Intel Xeon), summing to 2.5 min.", "r²SCAN single point with band energies, 4 runs (20 atoms, spin-polarised): from 20 s (24 k-points, bands at 12 k-points) to 57 s (108 k-points, bands at 52 k-points) on 16 vCPUs, summing to 2.7 min.", "r²SCAN+SOC single point with band energies, 2 runs (20 atoms, 24 k-points): 3.3 min (bands at 12 k-points) and 26 min (with a search for the band edges over many further k-points) on 16 vCPUs (Intel Xeon).", "Together these used 10 vCPU-hours."]}}